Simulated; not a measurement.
{"formula": "ZrHg", "space_group": "P4/mmm", "property": "magnetic moments under pressure", "method": {"name": "r²SCAN, from cells of slightly less and more volume with the shape and atoms relaxed, at 0 K", "program": "dft", "known_error": "In our tests of r²SCAN on three strongly magnetic metals, the net moment's fall with pressure was within 12% of the measured one in two of them, but three times too small in YFe₂, and in 29 crystals whose d ln m/d ln V was 1 or more, another meta-GGA found no magnetic order in half, and typically differed by a factor of two in the rest."}, "notes": ["The values leave out spin–orbit coupling.", "The remaining notes are on the crystal's structure and ground state.", "r²SCAN can give a metal moments that are too large, or that the real one lacks, and can choose the wrong order."], "caution": "Some of these results are doubtful; see the notes after them.", "values": {"log_moment_slope_with_log_volume": 1.27, "hydrostatic_bulk_modulus_GPa": 109}, "structure": {"cell": {"a": 3.18, "c": 4.223}, "sites": [["Zr", "1a", 0, 0, 0], ["Hg", "1d", 0.5, 0.5, 0.5]], "relaxed_in": "r²SCAN", "starting_structure": "a measured one from the Crystallography Open Database"}, "ground_state": {"method": "r²SCAN", "program": "dft", "energy_above_hull_meV_per_atom": 0, "magnetic_order": "antiferromagnetic", "kind_of_order_is_decided_in_this_method": false}, "notes_on_the_results": {"notes": ["With 2% less and more volume (steps of 0.02 in ln V), and the shape and atoms relaxed, in the same magnetic order, the pressure changes by +2.28 and −2.08 GPa, which is a bulk modulus of 109 GPa. Each 1% of volume changes a by 0.38% and c by 0.23%.", "The integral of the spin density's size, which is 0.37 μB per atom, changes by −2.79% when squeezed and by +2.30% when stretched, so d ln m/d ln V is 1.27.", "Its elastic constants didn't settle whether the structure is mechanically stable, and these results are for it with its symmetry kept.", "The remaining notes are on the crystal's structure and ground state.", "Learned potentials relaxed some other structures of this formula and put them higher, and DFT didn't calculate them, so one may still be lower.", "The magnetic order is undecided, since the lowest states are too close to rank with confidence.", "In its magnetic order, a distortion strains the crystal by up to 1.3% and shifts atoms by up to 0.02 Å, which is averaged out in the structure that is given."]}, "run_times": {"this_property": ["r²SCAN relaxation in a fixed cell, 8 runs (8 atoms, 528 k-points, spin-polarised): from 20 s (1 step) to 34 s (4 steps) on 16 vCPUs (AMD EPYC), summing to 3.5 min."]}}